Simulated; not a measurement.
{"material": "amorphous B₀.₉Nb₀.₁O₁.₆ on 4H-SiC", "family": "amorphous insulators on GaN and silicon carbide", "design": {"channel": "4H-SiC", "host": "B", "guest": "Nb", "share": 0.1, "nitrogen": 0}, "what": "one cell of amorphous B₀.₉Nb₀.₁O₁.₆", "formula": "Nb5B45O80", "method": "Quenched from the melt with the learned potential PET-MAD, which also gave the vibrations, and relaxed with its cell in r²SCAN (our DFT code). The gap with vibrations is from one snapshot, so its difference from the gap at rest is noisy. A gap is at Γ. It passes over one filled level for every 20 anions, and up to as many empty ones that are spread over fewer than ten atoms. The optical permittivity is from r²SCAN in VASP.", "check_against_measurements": {"summary": "Barriers for holes were compared with 18 photoemission values from three groups, mostly of simple oxides on GaN. A change of insulator within one group's values was 0.63 eV off, against 1.03 eV for predicting no change, but among the metal oxides alone it was hardly better than predicting no change. Barriers for electrons failed the same check (1.6 eV off, no better than no change), and oxynitrides, the interface's own dipole and the other properties are unchecked.", "properties": {"barrier for holes": {"bar": "missed, with an error in a change of 0.63 eV, where 0.5 was allowed and predicting no change gives 1.03", "least_change_taken_as_resolved": "0.65 eV"}}, "failed": {"barrier for electrons": "an error in a change of 1.63 eV, against a bar of 0.50 and 1.60 for predicting no change"}}, "known_limit": "Against 12 measured cases on GaN and SiC, ten of this method's conduction edges were within about 0.8 eV, as often high as low. MgO's was about 3 eV too low, and that of an oxide of Al and Ti 1.5 eV too high. So a change in the barrier for electrons between insulators was no better than predicting none.", "caveats": ["By our own rule, a cell is partly crystallised if its cations' strongest Bragg peak is over half a perfect crystal's. Glassy ones have 0.15 to 0.4 of it, and some lie between.", "The hybrid's gaps of these glasses can miss those of real films by about 2 eV either way. Silica's is 9.9 eV against a measured 8.9 (Afanas'ev and Stesmans, 2000), and MgO's barriers on GaN are 2.3 eV for holes and 0.1 for electrons, against a measured 1.2 and 2.8 (Supardan and colleagues, 2019)."], "quench_ps": 14.7, "partly_crystallised": false, "density_g_cm3": 1.753, "optical_permittivity_zz": 2.098, "gap_ev": {"r2scan": 4.795, "hse06": 5.985, "dielectric_dependent_pbe0": 9.145, "dielectric_dependent_pbe0_with_vibrations": 8.589}, "cations": {"B": {"anions_around": 3.0, "median_bond_angstrom": 1.366}, "Nb": {"anions_around": 5.2, "median_bond_angstrom": 1.923}}, "largest_force_left_ev_angstrom": 0.058, "structure_from_learned_potential": {"lattice_angstrom": [[12.682, 0.0, 0.0], [0.0, 12.682, 0.0], [0.0, 0.0, 12.682]], "sites_fractional": [["O", 0.5349, 0.9287, 0.1484], ["O", 0.1001, 0.3848, 0.1329], ["B", 0.6954, 0.9529, 0.3453], ["O", 0.3777, 0.2714, 0.7749], ["O", 0.3126, 0.5722, 0.4898], ["B", 0.5012, 0.0304, 0.1406], ["O", 0.5975, 0.9423, 0.3896], ["O", 0.4161, 0.0591, 0.083], ["O", 0.7419, 0.4684, 0.4735], ["B", 0.4576, 0.2945, 0.7072], ["O", 0.5646, 0.4371, 0.9646], ["B", 0.9649, 0.126, 0.9627], ["O", 0.9141, 0.4654, 0.591], ["B", 0.9607, 0.8272, 0.5659], ["O", 0.9597, 0.5129, 0.1327], ["B", 0.3066, 0.9175, 0.717], ["O", 0.672, 0.4788, 0.6803], ["B", 0.5469, 0.8642, 0.4422], ["B", 0.1821, 0.1542, 0.1193], ["O", 0.8246, 0.3336, 0.7497], ["B", 0.1812, 0.2345, 0.7981], ["B", 0.9543, 0.5361, 0.5201], ["B", 0.0559, 0.9437, 0.3325], ["B", 0.1187, 0.0855, 0.4589], ["O", 0.1067, 0.8333, 0.0154], ["O", 0.7756, 0.8884, 0.3722], ["B", 0.4777, 0.3717, 0.945], ["O", 0.9674, 0.7161, 0.9705], ["O", 0.2301, 0.249, 0.1224], ["B", 0.0628, 0.488, 0.1289], ["B", 0.3282, 0.3556, 0.397], ["O", 0.1555, 0.2857, 0.5335], ["O", 0.928, 0.9322, 0.1166], ["O", 0.0133, 0.7519, 0.5103], ["O", 0.8962, 0.5694, 0.435], ["O", 0.125, 0.2294, 0.7079], ["O", 0.8228, 0.3126, 0.3425], ["O", 0.1323, 0.5708, 0.1221], ["B", 0.2862, 0.6745, 0.5102], ["B", 0.0861, 0.6751, 0.5293], ["B", 0.262, 0.0589, 0.8435], ["Nb", 0.8518, 0.2982, 0.8922], ["O", 0.6369, 0.2001, 0.3301], ["Nb", 0.68, 0.3239, 0.399], ["O", 0.2302, 0.0653, 0.0808], ["B", 0.3264, 0.0499, 0.0281], ["B", 0.9755, 0.788, 0.7663], ["O", 0.5489, 0.7467, 0.1606], ["O", 0.7469, 0.284, 0.5428], ["O", 0.0525, 0.8168, 0.8372], ["O", 0.2904, 0.6326, 0.275], ["O", 0.9729, 0.8366, 0.672], ["O", 0.5664, 0.7609, 0.4206], ["O", 0.9335, 0.1882, 0.0514], ["B", 0.8642, 0.4641, 0.1244], ["B", 0.7614, 0.6054, 0.0249], ["O", 0.4831, 0.5946, 0.4079], ["O", 0.0801, 0.1329, 0.1522], ["O", 0.5041, 0.5517, 0.7229], ["O", 0.5507, 0.6524, 0.5723], ["O", 0.5514, 0.3345, 0.4802], ["O", 0.9466, 0.2279, 0.2363], ["Nb", 0.0585, 0.9537, 0.0954], ["O", 0.3555, 0.6554, 0.0522], ["B", 0.8925, 0.6839, 0.899], ["B", 0.1767, 0.2612, 0.43], ["B", 0.2046, 0.3533, 0.1379], ["O", 0.8435, 0.3676, 0.1659], ["B", 0.9853, 0.1888, 0.1461], ["O", 0.111, 0.9398, 0.241], ["O", 0.4587, 0.2414, 0.6144], ["B", 0.6649, 0.5246, 0.2709], ["O", 0.3812, 0.4451, 0.3722], ["O", 0.0315, 0.046, 0.9698], ["O", 0.6385, 0.4231, 0.2958], ["O", 0.5512, 0.1084, 0.1957], ["O", 0.2053, 0.149, 0.859], ["O", 0.8095, 0.6251, 0.9304], ["O", 0.4073, 0.7016, 0.8828], ["O", 0.4718, 0.8979, 0.5131], ["Nb", 0.278, 0.5761, 0.1528], ["O", 0.6854, 0.6745, 0.0581], ["B", 0.8707, 0.3042, 0.2485], ["B", 0.6152, 0.3372, 0.9645], ["B", 0.5254, 0.6736, 0.4687], ["B", 0.6161, 0.6661, 0.1409], ["O", 0.1103, 0.1074, 0.5651], ["O", 0.7813, 0.5162, 0.0811], ["O", 0.9184, 0.1626, 0.8729], ["O", 0.316, 0.897, 0.6124], ["O", 0.7167, 0.311, 0.962], ["B", 0.3967, 0.7593, 0.7935], ["B", 0.1306, 0.2064, 0.6034], ["O", 0.9563, 0.9024, 0.3346], ["B", 0.5693, 0.4669, 0.71], ["O", 0.3753, 0.2771, 0.4553], ["O", 0.6058, 0.5777, 0.2007], ["B", 0.3832, 0.8469, 0.5456], ["O", 0.9007, 0.714, 0.7947], ["O", 0.3355, 0.847, 0.794], ["O", 0.5259, 0.2724, 0.9544], ["B", 0.4648, 0.2846, 0.5155], ["B", 0.631, 0.1119, 0.2676], ["O", 0.4443, 0.8196, 0.0236], ["B", 0.8773, 0.895, 0.4061], ["O", 0.0946, 0.9884, 0.4238], ["O", 0.2845, 0.4236, 0.1527], ["B", 0.3241, 0.3341, 0.8462], ["O", 0.4457, 0.7292, 0.7021], ["O", 0.8934, 0.8917, 0.5135], ["Nb", 0.7836, 0.3983, 0.6211], ["O", 0.3248, 0.0238, 0.9246], ["B", 0.7963, 0.5365, 0.4093], ["O", 0.7079, 0.0367, 0.2784], ["O", 0.7524, 0.5714, 0.3173], ["O", 0.2632, 0.0114, 0.7473], ["B", 0.5092, 0.8319, 0.1092], ["O", 0.9396, 0.3905, 0.9363], ["O", 0.3632, 0.7503, 0.5001], ["B", 0.5019, 0.6439, 0.6667], ["B", 0.4016, 0.7269, 0.9867], ["O", 0.3773, 0.3951, 0.9181], ["O", 0.2261, 0.3354, 0.3676], ["O", 0.1514, 0.1642, 0.3904], ["B", 0.392, 0.5398, 0.4219], ["O", 0.1886, 0.7045, 0.5413], ["O", 0.0543, 0.5727, 0.5364], ["O", 0.2172, 0.3301, 0.8399], ["O", 0.5323, 0.3682, 0.7325], ["B", 0.0438, 0.7875, 0.9414]]}, "structure_after_r2scan": {"lattice_angstrom": [[13.152, -0.108, -0.363], [-0.108, 12.969, -0.751], [-0.363, -0.751, 12.444]], "sites_fractional": [["O", 0.5069, 0.8921, 0.1816], ["O", 0.1089, 0.3756, 0.1099], ["B", 0.6536, 0.9443, 0.3804], ["O", 0.4362, 0.2672, 0.7846], ["O", 0.286, 0.5542, 0.4338], ["B", 0.4633, 0.986, 0.1803], ["O", 0.5581, 0.9292, 0.414], ["O", 0.3637, 0.9958, 0.1475], ["O", 0.737, 0.4678, 0.4772], ["B", 0.4875, 0.3086, 0.7069], ["O", 0.6472, 0.4509, 0.9629], ["B", 0.9942, 0.1407, 0.9393], ["O", 0.9177, 0.4789, 0.582], ["B", 0.9482, 0.808, 0.5593], ["O", 0.9703, 0.49, 0.0921], ["B", 0.3267, 0.9015, 0.7418], ["O", 0.6943, 0.4444, 0.6921], ["B", 0.5106, 0.8504, 0.4559], ["B", 0.17, 0.1651, 0.1367], ["O", 0.875, 0.3287, 0.7164], ["B", 0.2455, 0.2291, 0.8376], ["B", 0.9386, 0.5569, 0.5216], ["B", 0.9864, 0.9821, 0.359], ["B", 0.0878, 0.1126, 0.4896], ["O", 0.0254, 0.8629, 0.0407], ["O", 0.7321, 0.89, 0.4183], ["B", 0.5715, 0.3729, 0.945], ["O", 0.8954, 0.7433, 0.9711], ["O", 0.2324, 0.247, 0.1289], ["B", 0.0701, 0.4714, 0.0878], ["B", 0.3406, 0.331, 0.3966], ["O", 0.2128, 0.2808, 0.5617], ["O", 0.885, 0.0257, 0.1113], ["O", 0.0136, 0.7683, 0.4845], ["O", 0.8637, 0.5963, 0.4571], ["O", 0.2042, 0.2482, 0.7411], ["O", 0.8088, 0.3214, 0.3122], ["O", 0.136, 0.5494, 0.0702], ["B", 0.2656, 0.6551, 0.4685], ["B", 0.073, 0.6838, 0.4908], ["B", 0.2665, 0.0425, 0.8781], ["Nb", 0.9263, 0.3068, 0.8571], ["O", 0.6338, 0.1959, 0.3075], ["Nb", 0.6796, 0.3239, 0.3802], ["O", 0.2017, 0.0651, 0.1239], ["B", 0.2894, 0.0224, 0.079], ["B", 0.9394, 0.7694, 0.7633], ["O", 0.5325, 0.7142, 0.17], ["O", 0.7657, 0.2834, 0.5124], ["O", 0.9969, 0.8204, 0.8497], ["O", 0.2913, 0.6453, 0.2246], ["O", 0.962, 0.7835, 0.6622], ["O", 0.5353, 0.75, 0.4293], ["O", 0.964, 0.2272, 0.0148], ["B", 0.8706, 0.496, 0.1141], ["B", 0.7439, 0.6141, 0.013], ["O", 0.4536, 0.5856, 0.3756], ["O", 0.068, 0.1726, 0.1587], ["O", 0.5772, 0.5813, 0.723], ["O", 0.5331, 0.6176, 0.548], ["O", 0.5663, 0.3335, 0.4728], ["O", 0.9429, 0.2938, 0.2003], ["Nb", 0.0108, 0.9991, 0.1141], ["O", 0.3549, 0.6163, 0.9983], ["B", 0.8408, 0.6878, 0.8853], ["B", 0.1923, 0.2537, 0.4526], ["B", 0.2103, 0.3498, 0.1249], ["O", 0.8276, 0.4333, 0.1813], ["B", 0.9936, 0.2408, 0.1239], ["O", 0.0365, 0.9843, 0.2668], ["O", 0.4925, 0.2503, 0.6103], ["B", 0.6506, 0.5191, 0.2708], ["O", 0.386, 0.4159, 0.3641], ["O", 0.0348, 0.057, 0.9719], ["O", 0.6292, 0.419, 0.2879], ["O", 0.5172, 0.0744, 0.2188], ["O", 0.2313, 0.1411, 0.8852], ["O", 0.7652, 0.6232, 0.9068], ["O", 0.425, 0.6875, 0.8554], ["O", 0.4346, 0.8802, 0.5238], ["Nb", 0.2781, 0.5643, 0.1065], ["O", 0.6601, 0.6641, 0.0521], ["B", 0.8596, 0.3493, 0.2294], ["B", 0.7091, 0.3639, 0.9388], ["B", 0.501, 0.6561, 0.4534], ["B", 0.6035, 0.6446, 0.1363], ["O", 0.1147, 0.1358, 0.5987], ["O", 0.8108, 0.5699, 0.0791], ["O", 0.9722, 0.165, 0.8371], ["O", 0.3019, 0.8571, 0.6386], ["O", 0.8095, 0.3601, 0.936], ["B", 0.4385, 0.7605, 0.7875], ["B", 0.1769, 0.2196, 0.635], ["O", 0.8947, 0.9298, 0.3568], ["B", 0.5979, 0.4782, 0.7112], ["O", 0.3974, 0.263, 0.4494], ["O", 0.6086, 0.5544, 0.1816], ["B", 0.3606, 0.8193, 0.5573], ["O", 0.8626, 0.7003, 0.7807], ["O", 0.3943, 0.8553, 0.8072], ["O", 0.6323, 0.2861, 0.9201], ["B", 0.4877, 0.2835, 0.5094], ["B", 0.6058, 0.0938, 0.2809], ["O", 0.4374, 0.784, 0.0285], ["B", 0.8357, 0.8983, 0.4339], ["O", 0.0231, 0.0318, 0.4579], ["O", 0.2866, 0.4222, 0.1357], ["B", 0.4039, 0.3186, 0.8789], ["O", 0.4896, 0.7369, 0.6956], ["O", 0.8722, 0.8703, 0.5315], ["Nb", 0.8027, 0.395, 0.6084], ["O", 0.2936, 0.9996, 0.9705], ["B", 0.7706, 0.5489, 0.4267], ["O", 0.6689, 0.0221, 0.3181], ["O", 0.7157, 0.582, 0.3416], ["O", 0.2787, 0.99, 0.7787], ["B", 0.4912, 0.7961, 0.1258], ["O", 0.0295, 0.389, 0.8869], ["O", 0.346, 0.7203, 0.5054], ["B", 0.5337, 0.6453, 0.6561], ["B", 0.4062, 0.6964, 0.9621], ["O", 0.4699, 0.3793, 0.95], ["O", 0.2384, 0.3078, 0.3801], ["O", 0.1257, 0.1734, 0.4165], ["B", 0.3754, 0.5195, 0.3913], ["O", 0.1712, 0.6941, 0.4666], ["O", 0.0366, 0.593, 0.522], ["O", 0.3052, 0.306, 0.9006], ["O", 0.522, 0.4098, 0.7278], ["B", 0.9736, 0.8093, 0.9541]]}, "run_times": ["r²SCAN and HSE06 on the channel's crystal in our DFT code (8 atoms): 8 s on 16 vCPUs (Intel Xeon).", "melt, quench and vibrations of the glass with PET-MAD, 6 runs (130 atoms): 2,353 to 3,696 s each on 4 vCPUs (AMD EPYC).", "r²SCAN relaxation of the glass in our DFT code, 6 runs (130 atoms): 389 to 1,082 s each on 16 vCPUs (AMD EPYC, Intel Xeon).", "levels of the glass in our DFT code, once with HSE06 and twice with dielectric-dependent PBE0, 6 runs (130 atoms): 243 to 851 s each on 16 vCPUs (AMD EPYC, Intel Xeon).", "melt and quench of the insulator on the channel with PET-MAD, 10 runs (300 atoms): 945 to 2,465 s each on 16 vCPUs (AMD EPYC).", "r²SCAN relaxation of the stack in our DFT code, 10 runs (396 atoms): 237 to 550 s each on 16 vCPUs (AMD EPYC, Intel Xeon)."]}